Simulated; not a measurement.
{"formula": "Ba2Au4Ga3Si", "space_group": "P-4m2", "property": "optical response and colour of a metal", "method": {"name": "r²SCAN", "program": "dft", "known_error": "In our tests on 21 metals, its reflectance near 633 nm missed the measured one by 4 percentage points in the median, but by 19 to 28 in copper, TiN and AuAl₂, and in an earlier test by 38 in VN."}, "notes": ["The spectrum is that of independent particles, without local fields or spin–orbit coupling. The free electrons' damping isn't calculated, but taken as 0.1 eV. The transitions between bands are smeared by 0.1 eV, and their lifetimes, which would smooth peaks and dips, are left out.", "A reflectance is a flat surface's at normal incidence, and the colour is that of its mirror reflection in daylight. They and ε are means over polarisations. The film is free-standing and has that mean ε, and the sunlight is AM1.5G. The sphere is far smaller than the wavelength, and a value for a range is a mean over photon energy. The dip is the lowest clear local minimum from 390 to 750 nm, and its place is only rough.", "r²SCAN puts the filled d bands of Au too high, so any transitions from them begin too low, in a true metal by some tenths of an eV.", "The lowest plasmon is taken as the first energy at which ε₁ rises through zero with an ε₂ under 2, or under 5 if that zero is sharp. The strongest peak of energy loss can lie far higher. Over 8 eV ε₁ often grazes zero, so the plasmon can be many eV wide, and another zero could have counted. Its energy hasn't been tested against measurement."], "structure": {"cell": {"a": 4.646, "c": 10.431}, "sites": [["Ba", "2g", 0, 0.5, 0.2546], ["Au", "1a", 0, 0, 0], ["Au", "1b", 0.5, 0.5, 0], ["Au", "2g", 0, 0.5, 0.6179], ["Ga", "1c", 0.5, 0.5, 0.5], ["Ga", "2g", 0, 0.5, 0.8788], ["Si", "1d", 0, 0, 0.5]], "relaxed_in": "r²SCAN", "starting_structure": "a calculated one from the Alexandria database"}, "values": {"unscreened_plasma_energy_of_free_electrons_eV": 4.23, "least_unscreened_plasma_energy_over_polarisations_eV": 2.5, "polarisation_of_plasmon_and_onset": "across c", "lowest_plasmon_eV": 11.1, "interband_onset_eV": null, "reflectance_percent": {"450 nm": 60, "550 nm": 65, "633 nm": 62, "650 nm": 61}, "permittivity_at_633_nm": {"ε1": -7.1, "ε2": 22}, "dip_in_reflectance": {"wavelength_nm": 670, "reflectance_percent": 61}, "interband_ε2": {"0.5 eV": 62, "0.75 eV": 41, "1 eV": 42, "1.25 eV": 28, "1.5 eV": 26, "2 eV": 22, "3 eV": 6.7, "5 eV": 6.4}, "plasmonic_quality_−ε1/ε2_at_633_nm": 0.32, "colour_CIELAB": {"L*": 84, "a*": -2, "b*": 4, "C*": 4}, "sunlight_absorbed_by_an_opaque_piece_percent": 36, "daylight_through_a_10_nm_film_percent": 25, "width_of_hyperbolic_range_eV": 0.0, "absorption_of_a_small_sphere_in_water_um2_per_um3": {"400 to 700 nm": 22, "700 to 1350 nm": 5.0}, "mean_interband_ε2_from_800_to_2500_nm": 37}, "ground_state": {"method": "r²SCAN", "program": "dft", "energy_above_hull_meV_per_atom": 23, "magnetic_order": "none"}, "notes_on_the_results": {"notes": ["The free electrons' plasma energy is 4.23 eV (4.9 across c and 2.5 along c). The plasmon is given for light polarised across c, where the crystal conducts best. That polarisation's ε₁ first rises through zero at 4.33 eV, but with an ε₂ of 4.5 that is too damped to count as a plasmon. With such a loss a zero counts only if its width is under a fifth of its energy, and this one's width is 2.58 eV. The lowest zero that is sharp, or has little loss, is the plasmon at 11.10 eV.", "Up to 8 eV, the mean ε₂ of the transitions between bands has a local peak of 6.5 at 5.2 eV. For light polarised across c, the ε₂ of the transitions between bands is already over 1 at 0.3 eV, the lowest energy that is looked at, so no onset is given. A clear window, in which it stays under 1 just above the plasmon, is looked for only where the plasmon lies under 5 eV.", "At 633 nm, depending on the polarisation, it reflects 64% across c and 58% along c, a contrast of 7 points by the unrounded values.", "Between 0.5 and 5 eV, a small sphere of it in water absorbs with its most prominent peak at 3.93 eV, where its cross-section for each volume is 69 μm² per μm³ and ε is −2.0 + 4.5i for the polarisation that absorbs most. The sphere's plasmon needs ε₁ near −3.5 and a small ε₂.", "From 3.18 eV to 4.32 eV, ε₁ is negative for one polarisation and positive for another, and that is the widest of several such stretches. But to count as hyperbolic it has to be larger in size than ε₂ in both, and no such range is 0.05 eV wide. Within that stretch it comes nearest at 4.05 eV, where ε is −1.4 + 4.3i across c and 2.0 + 6.1i along c."]}, "run_times": {"this_property": ["r²SCAN single point with independent-particle optics (10 atoms, 294 k-points, 147-point k-mesh for the optics, 147 bands, k·p interpolation between the k-points): 73 s on 4 vCPUs (AMD EPYC)."]}}